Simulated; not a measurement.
{"formula": "Rb2Hg2SnTe4", "space_group": "C2/m", "property": "spin–orbit splittings at the band edges", "method": {"name": "r²SCAN with spin–orbit coupling", "program": "dft", "known_error": "In our tests on 11 semiconductors with no atom heavier than tellurium, r²SCAN's split-off energies were typically 5% under the measured ones (in Carrier and Wei, arXiv:cond-mat/0403409), while its gaps are usually too narrow, and its spin splittings have had only one test against measurement (Sakano et al., arXiv:1205.3005)."}, "notes": ["The bands, and so the gap, were made self-consistent with spin–orbit coupling, with no atom moved.", "The crystal has an inversion, which with time reversal keeps every level twofold, so no band's spins are split.", "Coordinates of k are in the reciprocal axes of the conventional cell."], "caution": "The crystal's structure or ground state is in some doubt; see the notes after the results.", "values": {"r²SCAN_gap_without_the_coupling_eV": 0.37, "r²SCAN_gap_with_the_coupling_eV": 0.37, "valence_top_at": "near k = (0.78, 0.22, −0.47)", "conduction_bottom_at": "near k = (0.13, 0, −0.11)", "valence_spin_splitting_meV": 0, "valence_spin_splitting_coefficient_α_eV_Å": 0, "conduction_spin_splitting_meV": 0, "conduction_spin_splitting_coefficient_α_eV_Å": 0}, "structure": {"cell": {"a": 17.044, "b": 4.646, "c": 8.559, "beta": 109.46}, "sites": [["Rb", "4i", 0.1297, 0, 0.5712], ["Hg", "4i", 0.334, 0, 0.0225], ["Sn", "2a", 0, 0, 0], ["Te", "4i", 0.2006, 0, 0.1894], ["Te", "4i", 0.4922, 0, 0.2533]], "relaxed_in": "r²SCAN+rVV10", "starting_structure": "a calculated one from the Alexandria database"}, "ground_state": {"method": "r²SCAN+rVV10", "program": "dft", "energy_above_hull_meV_per_atom": 28, "magnetic_order": "none"}, "notes_on_the_results": {"notes": ["Without the coupling, neither edge is a threefold level that lies clear of the other bands, so no split-off energy is given.", "The remaining notes are on the crystal's structure and ground state.", "In r²SCAN+rVV10, a gap as narrow as this crystal's is often half the real one, or less."]}, "run_times": {"this_property": ["r²SCAN single point, 2 runs (9 atoms): 14 s (36 k-points) and 34 s (135 k-points) on 4 vCPUs (Intel Xeon).", "r²SCAN single point with band energies, 2 runs (9 atoms, 80 k-points): 13 s (bands at 63 k-points) and 17 s (bands at 142 k-points) on 16 vCPUs (Intel Xeon).", "r²SCAN single point with band energies (9 atoms, 80 k-points, bands at 30 k-points): 46 s on 4 vCPUs (Intel Xeon).", "r²SCAN+SOC single point with band energies (9 atoms, 60 k-points, with a search for the band edges over many further k-points): 30 s on 16 vCPUs (Intel Xeon).", "Together these used 22 vCPU-minutes."]}}